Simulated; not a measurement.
{"formula": "CsTa3O6(SeO3)2", "space_group": "P-3m1", "property": "point defect", "of": {"defect": "Cl on O's site", "site": ["O", "6i", 0.4925, 0.5075, 0.8233]}, "method": {"name": "HSE06 supercell at one k-point, with the atoms held where r²SCAN left them after a search in PBEsol, and corrected for its size", "program": "VASP 6.6.1, with our DFT code for the band gap and the permittivities, and pydefect 0.10.1 for the correction"}, "notes": ["Charges from +1 to −1 were calculated, in a supercell of 54 atoms whose images lie 9.6 Å apart. There, at one mean-value k-point, away from Γ, VASP relaxed twelve defect structures with PBEsol, and then, with r²SCAN, the best at each charge that the defect held. A relaxation stops, often at its first step in the second functional, once it is predicted to gain under 4 meV more in the first or 8 meV in the second, and that gain is counted. One that runs out of steps may have up to 50 meV left. The size correction (after Kumagai and Oba) uses a static permittivity of 8 to 61 by axis. Of two sites it is on the one that is lowest at a charge of +1, by 0.42 eV in PBEsol. Its other charges were started only there, and on another site its levels may differ.", "Only the nearest neighbours are listed, so longer bonds may be left out.", "The remaining notes are on the crystal's structure and ground state.", "In a wide-gap oxide of Ti, V, Nb, Ta, Mo or W, the gap in r²SCAN is typically 0 to 15% below the measured edge of absorption, by our tests."], "caution": "Some of these results are doubtful; see the notes after them.", "structure": {"cell": {"a": 5.549, "c": 10.662}, "sites": [["Cs", "1a", 0, 0, 0], ["Ta", "1b", 0, 0, 0.5], ["Ta", "2d", "1/3", "2/3", 0.3016], ["Se", "2d", "1/3", "2/3", 0.7501], ["O", "6i", 0.1658, 0.8342, 0.3918], ["O", "6i", 0.4925, 0.5075, 0.8233]], "relaxed_in": "r²SCAN", "starting_structure": "a measured one from the Crystallography Open Database"}, "values": {"host_band_gap_eV": 4.14, "stable_charges": [1, 0, -1], "transition_levels": [{"charges": "+1/0", "above_valence_band_eV": 3.19, "below_conduction_band_eV": 0.96}, {"charges": "0/-1", "above_valence_band_eV": 3.25, "below_conduction_band_eV": 0.9}]}, "ground_state": {"method": "r²SCAN", "program": "our DFT code", "energy_above_hull_meV_per_atom": 0, "magnetic_order": "none"}, "notes_on_the_results": {"notes": ["VASP then ran HSE06 on three of the defect's structures and on the perfect cell, with the atoms held. Those are the states that were stable in r²SCAN or might become so, and the hybrid hasn't tested any other charge. The valence-band top is the perfect cell's highest level, moved by r²SCAN's step from its k-point to the true top, and the gap of 4.1 eV is HSE06's by our DFT code. These values leave out spin–orbit coupling, which narrows the ground state's gap by 0.08 eV.", "As the Fermi level rises through the gap, the defect's charge goes from +1 to 0, then −1. (+1/0) lies 3.19 eV above the valence-band top and 0.96 eV below the conduction-band bottom. (0/−1) lies 3.25 eV above the valence-band top and 0.90 eV below the conduction-band bottom.", "Counting from the valence-band top, the study from r²SCAN's energies, in the same gap, has (+1/−1) at 3.18 eV.", "At a charge of +1, it has 1 Ta at 2.47 Å, 1 Se at 2.74 Å, 2 O at 2.95 Å and 2 Cs at 3.26 to 3.41 Å, where O had 1 Se at 1.72 Å, 1 Ta at 2.14 Å, 2 O at 2.90 Å and 2 Cs at 3.35 Å, and lies 0.5 Å off the site. At a charge of 0, with one unpaired electron and 61% of the atoms' spin on one Se, it has 1 Ta at 2.49 Å, 3 O at 2.82 to 2.99 Å, 1 Se at 2.83 Å and 2 Cs at 3.24 Å, where O had 1 Se at 1.72 Å, 1 Ta at 2.14 Å, 2 O at 2.90 Å and 2 Cs at 3.35 Å, and lies 0.9 Å off the site. At a charge of −1, it has 1 Ta at 2.44 Å, 3 O at 2.72 to 2.86 Å, 1 Se at 3.17 Å and 2 Cs at 3.22 Å, where O had 1 Se at 1.72 Å, 1 Ta at 2.14 Å, 2 O at 2.90 Å and 2 Cs at 3.35 Å, and lies 1.3 Å off the site.", "The charge 0 is stable by only 0.03 eV, which is within this method's error, so it may not be stable at all. In such a compound of Ta, HSE06's gap may be too wide as well as too narrow, and the levels' depths err with it."], "on_the_method": {"known_error": "Twenty donors' levels were 0.13 eV from measured ones on average, but the eight deeper than 0.1 eV were 0.3 off and the worst 1.2."}}, "run_times": {"this_property": ["Our DFT code, r²SCAN single point (18 atoms, 48 k-points): 10 s on 4 vCPUs (Intel Xeon).", "Our DFT code, HSE06 single point with band energies (18 atoms, 36 k-points, bands at 1 k-point): 47 s on 16 vCPUs (AMD EPYC).", "Our DFT code, r²SCAN single point with band energies (18 atoms, 81 k-points, bands at 4 k-points): 12 s on 4 vCPUs (Intel Xeon).", "Our DFT code, r²SCAN DFPT Γ-point phonons, permittivity and Born charges with their ground state (18 atoms, 48 k-points, further k-points of its own for the field's response): 40 s on 16 vCPUs (AMD EPYC).", "pydefect, finite-size charge corrections, 13 runs: 2 to 3 s each on 4 vCPUs (AMD EPYC), summing to 33 s.", "Its runs, timed or not, include those on the perfect crystal, and the semilocal search for the defect's structures."]}}